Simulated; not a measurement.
{"formula": "C24H18Cu2I2N4O3", "space_group": "C2", "property": "point defect", "of": {"defect": "N vacancy", "site": ["N", "4c", 0.1987, 0.5631, 0.237]}, "method": {"name": "r²SCAN+rVV10 supercell at one k-point, searched from several starting structures in PBEsol, corrected for its size, and set against HSE06's band edges", "program": "VASP 6.6.1, with our DFT code for the band edges and the permittivity, and pydefect 0.10.1 for the correction", "known_error": "Seven anion vacancies' levels were 0.6 eV from measured ones on average; formation energies were 0.5 eV off for Schottky and Frenkel pairs, nearly all in halides, and a like calculation of neutral oxygen vacancies was 0.8 eV off."}, "notes": ["Charges from +3 to −1 were calculated, in a supercell of 159 atoms whose images lie 8.8 Å apart. There, at one mean-value k-point, away from Γ, VASP relaxed 16 defect structures with PBEsol, and then, with r²SCAN+rVV10, the best at each charge that the defect held. A relaxation stops, often at its first step in the second functional, once it is predicted to gain under 4 meV more in the first or 8 meV in the second, and that gain is counted. One that runs out of steps may have up to 50 meV left. The size correction (after Kumagai and Oba) uses a static permittivity of 3.8 to 5.5 by axis. Of two sites it is on the one that is lowest at a charge of +1, by 0.59 eV in PBEsol. Its other charges were started only there, and on another site its levels may differ.", "The remaining notes are on the crystal's structure and ground state.", "r²SCAN binds monovalent Cu in halides too weakly against divalent Cu and the metal, by 0.3 to 0.5 eV for each Cu atom in our tests against measurement. So it makes the real CuCl, CuBr and CuI unstable, and halides with less Cu too stable.", "r²SCAN+rVV10 puts Cu's and Ag's filled d levels too high, so such a compound's gap is typically 0.6 to 1.1 eV too narrow, and can close."], "caution": "Some of these results are doubtful; see the notes after them.", "values": {"stable_charges": null, "transition_levels": null, "formation_energy_with_fermi_level_at_valence_band_top_eV": null, "formation_energy_with_fermi_level_in_mid_gap_eV": null}, "structure": {"cell": {"a": 31.136, "b": 4.059, "c": 8.848, "beta": 98.56}, "sites": [["N", "4c", 0.1059, 0, 0.6187], ["N", "4c", 0.1987, 0.5631, 0.237], ["H", "4c", 0.0077, 0.6583, 0.2894], ["H", "4c", 0.0391, 0.4168, 0.5349], ["H", "4c", 0.0604, 0.1053, 0.0832], ["H", "4c", 0.0897, 0.5744, 0.2151], ["H", "4c", 0.1089, 0.8744, 0.9093], ["H", "4c", 0.1327, 0.8896, 0.6755], ["H", "4c", 0.1492, 0.3613, 0.0828], ["H", "4c", 0.1878, 1.0008, 0.5515], ["H", "4c", 0.2428, 0.7831, 0.4039], ["Cu", "4c", 0.2442, 0.4677, 0.1034], ["C", "4c", 0.0174, 0.4808, 0.7519], ["C", "4c", 0.0237, 0.394, 0.9051], ["C", "4c", 0.044, 0.3507, 0.6544], ["C", "4c", 0.0565, 0.176, 0.9636], ["C", "4c", 0.0774, 0.1353, 0.7117], ["C", "4c", 0.0835, 0.0491, 0.8665], ["C", "4c", 0.0976, 0.9514, 0.465], ["C", "4c", 0.1234, 0.621, 0.2609], ["C", "4c", 0.1338, 0.8024, 0.3951], ["C", "4c", 0.1564, 0.5032, 0.1873], ["C", "4c", 0.1776, 0.8554, 0.4497], ["C", "4c", 0.2086, 0.7339, 0.3674], ["O", "2a", 0, 0.5618, 0], ["O", "4c", 0.0636, 0.0256, 0.3835], ["I", "4c", 0.2013, 0.484, 0.8271]], "relaxed_in": "r²SCAN+rVV10", "starting_structure": "a measured one from the Crystallography Open Database"}, "ground_state": {"method": "r²SCAN+rVV10", "program": "our DFT code", "energy_above_hull_meV_per_atom": 227, "magnetic_order": "none"}, "notes_on_the_results": {"notes": ["The band edges are HSE06's, by our DFT code, 2.4 eV apart. Aligned by the mean electrostatic potential, HSE06's valence-band top lies 0.61 eV below r²SCAN+rVV10's, and its conduction-band bottom 0.32 eV above r²SCAN+rVV10's, whose gap is 1.44 eV with the supercell's settings. These values leave out spin–orbit coupling, which narrows the ground state's gap by 0.04 eV. Unless it is said below, a deep level stays put while those edges move, so its depth changes by that edge's shift.", "The defect's levels aren't settled, since at a charge of +2 a run didn't finish or didn't settle.", "The study goes on without counting those runs of the defect, so none of the numbers below is settled. That leaves no calculated state at a charge of +2, though one there may be stable. It may lie far lower, so any formation energy below may be far too high, and any charge beyond those that were calculated is a guess. As the Fermi level rises through the gap, the defect's charge goes from 0 to −1. (0/−1) lies 1.17 eV above the valence-band top and 1.21 eV below the conduction-band bottom.", "At a charge of 0, with one unpaired electron and 50% of the atoms' spin on two C, its 2 nearest C (at first 1.34 Å away) move about 0.25 Å inwards, and two C have formed a bond of 1.46 Å. At a charge of −1, its 2 nearest C (at first 1.34 Å away) move by 0.2 to 0.4 Å inwards, and two C have formed a bond of 1.42 Å.", "Formation energy, not settled: 1.58 eV with the Fermi level in mid-gap (1.60 eV at the valence-band top and 0.39 eV at the conduction-band bottom), with a chemical potential, counted from the element at 0 K, of −0.54 eV for N, in equilibrium with elemental C, solid NH₃·H₂O, solid (NH₄)₂CO₃·H₂O from OQMD and solid H₂O from the Materials Project. By these energies the crystal can't form from H₂, I₂, N₂ and O₂ at 1000 K and 1 bar (−0.71 eV for H, −1.06 eV for I, −1.03 eV for N and −1.10 eV for O), so, of the growths that its competing phases allow, the one that needs the least of those gases is taken, whether or not it is the best. These energies put the crystal 227 meV per atom above its competing phases of other formulas, so it is taken as level with them, which narrows the chemical potentials' range or fixes them.", "At a charge of 0 the defect can capture an electron from the conduction-band bottom, which frees 1.21 eV. Its luminescence isn't settled, since its levels aren't, so these numbers are only for information. The atoms then move, by 2.9 amu^½ Å in mass-weighted distance, and give 0.25 eV to phonons, so the emission peaks at 0.96 eV. Of that relaxation, 0.06 eV is the correction for the cell's size, mostly for the ions' polarisation beyond it. The motion and its forces are only those within the cell. By the forces that set off that motion, the phonons' mean energy is 125 meV, and so the Huang–Rhys factor is 2.0. That makes the band 0.42 eV wide at half its height in the cold, and 0.42 eV at 300 K. The two states' parabolas cross 0.90 eV up, which is the classical barrier to capture without light. Any error in HSE06's gap passes into these energies.", "At a charge of +2 at least one starting structure didn't settle, or rearranged the whole cell, and is left out.", "The remaining notes are on the crystal's structure and ground state.", "Its volume ends 5% smaller than in the measured structure from which it began. The calculation leaves out thermal and zero-point expansion."]}, "run_times": {"this_property": ["Our DFT code, r²SCAN single point, 2 runs (53 atoms): 20 s (36 k-points) and 31 s (80 k-points) on 16 vCPUs (AMD EPYC).", "Our DFT code, r²SCAN single point with band energies, 2 runs (53 atoms, 36 k-points): 21 s (bands at 10 k-points) and 31 s (bands at 50 k-points) on 16 vCPUs (AMD EPYC).", "Our DFT code, HSE06 single point with band energies (53 atoms, 49 k-points, bands at 1 k-point): 9.3 min on 32 vCPUs (Intel Xeon).", "Our DFT code, r²SCAN single point with band energies (53 atoms, 49 k-points, bands at 4 k-points): 17 s on 16 vCPUs (AMD EPYC).", "Our DFT code, r²SCAN DFPT Γ-point phonons, permittivity and Born charges with their ground state (53 atoms, 48 k-points, further k-points of its own for the field's response): 9.4 min on 16 vCPUs (AMD EPYC).", "pydefect, finite-size charge corrections, 16 runs: 2 to 4 s each on 4 vCPUs, summing to 46 s.", "Its runs, timed or not, include those on the perfect crystal, and any on an element, but not those behind its hull of competing phases."]}}